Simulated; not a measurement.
{"formula": "Mg2SiO4", "space_group": "Pnma", "property": "relaxed structure and ground state", "method": {"name": "rVV10", "program": "VASP 6.6.1", "in_general": "The crystal is relaxed with density functional theory in VASP, a plane-wave PAW code, using rVV10, a nonlocal van der Waals functional, with spin. DFT starts from a learned potential's guess (PET-MAD or PET-OMat) where that lies near the starting structure, and from the starting structure too where the guess goes far. A few collinear magnetic orders are tried wherever a moment survives, and the relaxation keeps the starting symmetry unless such an order lowers it. All this is at 0 K, for perfectly ordered crystals, without zero-point energy, spin–orbit coupling or a Hubbard U. VASP gives the energies, forces and stresses, and our own optimiser moves the atoms and the cell, with the stress corrected for the finite cutoff."}, "structure": {"cell": {"a": 10.283, "b": 6.034, "c": 4.805}, "sites": [["Mg", "4a", 0, 0, 0], ["Mg", "4c", 0.2223, 0.25, 0.4913], ["Si", "4c", 0.4056, 0.25, 0.9273], ["O", "4c", 0.0533, 0.25, 0.7222], ["O", "4c", 0.4082, 0.25, 0.2672], ["O", "8d", 0.1635, 0.5322, 0.2767]], "relaxed_in": "rVV10", "starting_structure": "a measured one from the Crystallography Open Database", "before_relaxation": {"space_group": "Pnma", "cell": {"a": 10.201, "b": 5.983, "c": 4.755}, "sites": [["Mg", "4a", 0, 0, 0], ["Mg", "4c", 0.2227, 0.25, 0.4915], ["Si", "4c", 0.406, 0.25, 0.9264], ["O", "4c", 0.0531, 0.25, 0.7211], ["O", "4c", 0.4084, 0.25, 0.2653], ["O", "8d", 0.1627, 0.5332, 0.2778]]}}, "values": {"volume_Å3_per_atom": 10.65, "density_g_per_cm3": 3.13, "formation_energy_eV_per_atom": -2.989, "band_gap_eV": 4.5, "least_direct_gap_eV": 4.5, "magnetic_order": "none"}, "measured": ["Measured at an unlisted temperature: a = 10.201 Å, b = 5.983 Å and c = 4.755 Å (Yamazaki and Toraya, Journal of Applied Crystallography, 1999; COD 9014297). The relaxed volume is 2.7% larger. In the measured cell, the relaxed fractional coordinates put every atom within 0.02 Å of its measured place."], "notes_on_the_results": {"notes": ["Relaxed Mg₂SiO₄: space group Pnma, 28 atoms in the primitive cell, 10.65 Å³ per atom, 3.13 g/cm³", "Neighbours: Mg1 has 6 O (2 at 2.09, 2 at 2.10 and 2 at 2.15 Å) [MgO₆ octahedron, angles 75 to 105°]. Mg2 has 6 O at 2.06 to 2.23 Å [MgO₆ octahedron, angles 72 to 110°]. Si has 4 O (1 at 1.63, 2 at 1.66 and 1 at 1.68 Å) [SiO₄ tetrahedron, angles 102 to 116°]. O1 has 1 Si at 1.68 Å and 3 Mg (1 at 2.06 and 2 at 2.09 Å). O2 has 1 Si at 1.63 Å and 3 Mg (2 at 2.10 and 1 at 2.19 Å). O3 has 1 Si at 1.66 Å and 3 Mg (1 at 2.08, 1 at 2.15 and 1 at 2.23 Å). The shortest Mg–Si distance is 2.73 Å, Mg–Mg 3.02 Å and Si–Si 3.65 Å.", "Formation energy: −2.989 eV per atom, from hcp Mg (space group P6_3/mmc), Si (space group Fd-3m) and O₂ molecules.", "Magnetism: no moments survive from a start with parallel spins.", "Band gap (rVV10): 4.50 eV, direct, at Γ."]}, "run_times": {"this_calculation": ["VASP, rVV10 single point, 2 runs (28 atoms): 64 s (18 k-points, spin-polarised, light settings) and 2.3 min (90 k-points) on 32 vCPUs.", "The learned potential PET-OMat, finite-difference Hessian to precondition DFT's relaxation (28 atoms): 11 s on 4 vCPUs (AMD EPYC).", "VASP, rVV10 relaxation (28 atoms, 18 k-points, 3 steps): 4.8 min on 32 vCPUs (AMD EPYC).", "VASP, rVV10 single point with band energies (28 atoms, 36 k-points, bands at 76 k-points): 3.4 min on 32 vCPUs (Intel Xeon).", "Together these used 6.2 vCPU-hours."]}}